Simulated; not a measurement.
{"formula": "CsBiCuF6", "space_group": "P1", "property": "electric field gradients and quadrupole couplings", "method": {"name": "r²SCAN+U (U = 3 eV on Cu)", "program": "dft", "known_error": "In our tests on 74 crystals, none a known magnet or with a U, 83 quadrupole couplings lay typically 10% from the measured ones, but small ones can be far off, and in four salts with nearly degenerate d orbitals Fe's Mössbauer splittings were mostly 1.6 to 3 times too large."}, "notes": ["The gradients are for atoms at rest. Vzz is the tensor's principal value of largest size. A coupling is the size of eQVzz/h, for the isotope's tabulated quadrupole moment Q (Stone, IAEA, INDC(NDS)-0833, 2021, and for Bi arXiv:2503.19488). A site's number counts its element's sites in the structure's order. The gradients are calculated with harder PAW data than usual, which can change the gradients at elements other than Bi by about a tenth.", "Spin–orbit coupling is left out, which can move the gradients at and beside Bi. In our tests it moved some heavy elements' by next to nothing, and Bi's in Bi₂Se₃ by over half.", "The gradients are those of the magnetic state, whose order, uneven filling of the orbitals or slight distortion can give a site a gradient or an asymmetry that the structure's symmetry forbids. Where it makes a site's atoms differ, the largest is given. An NQR line leaves out the hyperfine field of that order, which would split it.", "The remaining notes are on the crystal's structure and ground state.", "In our tests on five chlorides and bromides, the gap in r²SCAN with a U was up to 1.5 eV too narrow. We have tested no fluoride, whose gap may be several eV too narrow.", "r²SCAN+U can choose the wrong magnetic order, or give one to a crystal that really has none.", "Where Cu is beyond divalent, the gap and the moments can be false: r²SCAN with a U gave both to LaCuO₃, whose films are paramagnetic metals (Wang et al., arXiv:2504.07369, 2025)."], "caution": "Some of these results are doubtful; see the notes after them.", "values": {"sites": {"Cs": {"Vzz_1e21_V_per_m2": 5.05, "asymmetry": 0.87, "isotope": "133Cs", "quadrupole_coupling_size_MHz": 0.419, "highest_NQR_line_MHz": 0.083}, "Bi": {"Vzz_1e21_V_per_m2": -22.8, "asymmetry": 0.23, "Vzz_axis": "at 33° to its shortest bond (to F)", "isotope": "209Bi", "quadrupole_coupling_size_MHz": 233, "highest_NQR_line_MHz": 38.6}, "Cu": {"Vzz_1e21_V_per_m2": -21.1, "asymmetry": 0.02, "isotope": "63Cu", "quadrupole_coupling_size_MHz": 112, "highest_NQR_line_MHz": 56.1}, "F1": {"Vzz_1e21_V_per_m2": 7.89, "asymmetry": 0.44}, "F2": {"Vzz_1e21_V_per_m2": 6.55, "asymmetry": 0.9}, "F3": {"Vzz_1e21_V_per_m2": 6.68, "asymmetry": 0.31}, "F4": {"Vzz_1e21_V_per_m2": 8.62, "asymmetry": 0.16}, "F5": {"Vzz_1e21_V_per_m2": 7.68, "asymmetry": 0.66}, "F6": {"Vzz_1e21_V_per_m2": 8.12, "asymmetry": 0.98}}}, "structure": {"cell": {"a": 5.469, "b": 5.76, "c": 6.074, "alpha": 89.66, "beta": 88.41, "gamma": 66.72}, "sites": [["Cs", "1a", 0, 0, 0], ["Bi", "1a", 0.6814, 0.6549, 0.4952], ["Cu", "1a", 0.3206, 0.3022, 0.4398], ["F", "1a", 0.0369, 0.2566, 0.5915], ["F", "1a", 0.0482, 0.5177, 0.2478], ["F", "1a", 0.3044, 0.6564, 0.6225], ["F", "1a", 0.5039, 0.9039, 0.2337], ["F", "1a", 0.5721, 0.0706, 0.632], ["F", "1a", 0.5898, 0.3896, 0.2877]], "relaxed_in": "r²SCAN+U (U = 3 eV on Cu)", "starting_structure": "a calculated one from the Alexandria database"}, "ground_state": {"method": "r²SCAN+U", "program": "dft", "energy_above_hull_meV_per_atom": 62, "magnetic_order": "ferromagnetic", "kind_of_order_is_decided_in_this_method": false}, "notes_on_the_results": {"notes": ["By Löwdin's projections, Bi's p orbital along the axis of Vzz holds 0.48 electrons, and the two across it 0.42 each on average. These counts move charge from anions to cations, so they compare only between sites with like neighbours, and to about 0.03 electron. In our tests an imbalance of under 0.2 electron followed the gradient poorly.", "Where the asymmetry is near 1, Vzz's sign and axis say little.", "The remaining notes are on the crystal's structure and ground state.", "The magnetic order is undecided, since the lowest states are too close to rank with confidence.", "The gap depends on the order: in r²SCAN+U and on the same k-points, another state, with opposed spins and no net moment, has a gap that is 0.09 eV wider.", "The electrons with a U may settle in several states, and this is the lowest that a search found in this cell."]}, "run_times": {"this_property": ["r²SCAN+U single point with electric field gradients (9 atoms, 216 k-points, spin-polarised, 800 eV cutoff): 2.6 min on 16 vCPUs (Intel Xeon).", "r²SCAN+U single point (9 atoms, 216 k-points, spin-polarised): 71 s on 16 vCPUs (Intel Xeon).", "Together these used 61 vCPU-minutes."]}}